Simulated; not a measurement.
{"formula": "SrNiPdZn", "space_group": "R3m", "property": "electric field gradients and quadrupole couplings", "method": {"name": "r²SCAN", "program": "our DFT code", "known_error": "In our tests on 74 crystals, 83 quadrupole couplings of various elements lay typically 10% from the measured ones, and within 25% four times in five, though small ones can be far off."}, "notes": ["The gradients are for atoms at rest. Vzz is the tensor's principal value of largest size. A coupling is the size of eQVzz/h, for the isotope's tabulated quadrupole moment Q (Stone, IAEA, INDC(NDS)-0833, 2021).", "The gradient at Pd is what is left of large parts that cancel. In our repeats of gradients over 0.3 × 10²¹ V/m² that passed our other checks, our DFT code's and VASP's sizes differed by over a quarter at 3 of 36 sites of Pd and 12 of 55 of Pt.", "The gradient at Ni is less sure than the known error says. In our repeats of gradients over 0.3 × 10²¹ V/m² that passed our other checks, our DFT code's and VASP's sizes differed by over a quarter at 17 of 48 sites of Ni and 12 of 44 of Ir, against 4% of all others."], "caution": "Some of these results are doubtful; see the notes after them.", "values": {"sites": {"Sr": {"Vzz_1e21_V_per_m2": -8.74, "asymmetry": 0.0, "isotope": "87Sr", "quadrupole_coupling_size_MHz": 64.5, "highest_NQR_line_MHz": 10.7}, "Ni": {"Vzz_1e21_V_per_m2": 3.1, "asymmetry": 0.0, "isotope": "61Ni", "quadrupole_coupling_size_MHz": 12.1, "highest_NQR_line_MHz": 6.07}, "Pd": {"Vzz_1e21_V_per_m2": 9.45, "asymmetry": 0.0, "isotope": "105Pd", "quadrupole_coupling_size_MHz": 151, "highest_NQR_line_MHz": 45.2}, "Zn": {"Vzz_1e21_V_per_m2": 7.95, "asymmetry": 0.0, "Vzz_axis": "along c", "isotope": "67Zn", "quadrupole_coupling_size_MHz": 23.4, "highest_NQR_line_MHz": 7.03}}}, "structure": {"cell": {"a": 4.286, "c": 15.602}, "sites": [["Sr", "3a", 0, 0, 0], ["Ni", "3a", 0, 0, 0.1869], ["Pd", "3a", 0, 0, 0.8072], ["Zn", "3a", 0, 0, 0.5055]], "relaxed_in": "r²SCAN", "starting_structure": "a calculated one from the Alexandria database"}, "ground_state": {"method": "r²SCAN", "program": "our DFT code", "energy_above_hull_meV_per_atom": 72, "magnetic_order": "none"}, "notes_on_the_results": {"notes": ["At Sr, Ni and Pd, a coarser mesh of k-points may change the gradient by up to a quarter, or by 0.04 × 10²¹ V/m² where it is small."]}, "run_times": {"this_property": ["Our DFT code, r²SCAN single point with electric field gradients, 2 runs (4 atoms): 25 s (5,400 k-points) and 44 s (16,000 k-points) on 16 vCPUs (AMD EPYC)."]}}